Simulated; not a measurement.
{"formula": "Sr3Ca3Ga4", "space_group": "Amm2", "property": "magnetic ground state among collinear orders", "method": {"name": "r²SCAN", "program": "dft", "known_error": "On metals with no moment on V to Ni or in an f shell in our tests, it told rightly whether a magnet has a net moment or is an antiferromagnet in 4 of 7, gave moments to 7 of 18 that have no magnetic order, and made weak magnets' moments several times too large. Its competing phases and elements may have used any of our builds. Put on one zero, their energies agreed within 0.13 meV per atom in nine of ten, but about one magnetic run in fifty ended in another state."}, "notes": ["The moments are spins alone, and a site's is that within a sphere whose radius is about 0.4 of its atom's shortest bond.", "A label such as Ca2 counts that element's sites, in the structure's order.", "The polarisation is averaged over about 0.1 eV."], "caution": "Some of these results are doubtful; see the notes after them.", "values": {"magnetic_order": "ferromagnetic", "kind_of_order_is_decided_in_this_method": false, "net_moment_μB_per_formula_unit": 0.32, "magnetisation_T": 0.012, "site_moments_μB": {"Ca2": 0.04, "Ga1": -0.05}, "spin_polarisation_at_fermi_level_percent": 9, "list_of_orders": [{"order": "parallel spins", "energy_meV_per_magnetic_atom": 0}, {"order": "no moments", "energy_meV_per_magnetic_atom": 10.3}]}, "structure": {"cell": {"a": 4.814, "b": 11.668, "c": 11.278}, "sites": [["Sr", "2a", 0, 0, 0], ["Sr", "4d", 0, 0.174, 0.3297], ["Ca", "2a", 0, 0, 0.6558], ["Ca", "4e", 0.5, 0.2465, 0.5806], ["Ga", "2b", 0.5, 0, 0.2197], ["Ga", "2b", 0.5, 0, 0.4451], ["Ga", "4e", 0.5, 0.1066, 0.8231]], "relaxed_in": "r²SCAN", "starting_structure": "a calculated one from the Alexandria database"}, "ground_state": {"method": "r²SCAN", "program": "dft", "energy_above_hull_meV_per_atom": 69}, "notes_on_the_results": {"notes": ["By their coarse meshes of k-points, the list's energies can be several meV off.", "The magnetic order is undecided, since no order with opposed spins was tried. The values are for parallel spins. DFT often gives a metal weak moments that the real one lacks, so this one's may not be real.", "This is the lowest state found from two collinear starts. The list's distances and energies, per magnetic atom, are from rougher runs with fewer k-points, on the structure relaxed from parallel spins. With the full k-points, and relaxed only where that promised a gain, the best other state lies 9.1 meV per magnetic atom higher. The atoms that count as magnetic here are 2/3 of the Ca and 1/4 of the Ga."]}}